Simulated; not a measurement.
{"material": "amorphous SiO₂/largely crystalline HfO₂ with an oxide layer of 75% Ag and 25% Mg", "family": "dipole layers between amorphous silica and largely crystalline hafnia", "design": {"dopant": "Mg", "codopant": "Ag", "share": 75}, "added_cations_1e14_per_cm2": {"Ag": 5.44, "Mg": 1.81}, "method": "Learned potentials made this structure. NEP89 quenched the two films, and PET-MAD relaxed them, and then, with every mass set to 25 u, melted the middle of the stack at 5000 K, held it at 3200 K for 4.5 ps, cooled it to 1400 K in 9 ps and then to 100 K, and relaxed it. r²SCAN at 500 eV (PAW, Γ point, dipole correction) then relaxed it for up to 12 steps, towards 0.12 eV/Å. Atoms tagged 0 stayed where the potentials put them, and those tagged 2 moved as one body. The undoped stacks' and crystalline oxides' values were calculated beforehand in the DFT code, with the same PAW files. A threshold shift is the vacuum step of a blank, which is the same stack with a layer of HfO₂, less this stack's.", "check_against_measurements": "This method missed its check: for six elements, differences between mean shifts were 0.32 V off, where 0.25 was allowed and predicting no change gives 0.44. That supports a large change's direction, and not its size. The other quantities are unchecked. No measured shift was compared for Ag.", "limits": "There is no silicon channel, gate metal or fixed charge, and the layer was put at the interface by hand. The potentials have no explicit long-range electrostatics. PET-MAD's energies favour large dipoles more than r²SCAN's do, so it probably exaggerates differences between layers. The slab's free faces can set its gap. The melt's height is fixed by an assumed volume for each oxide, which the added thickness mostly repeats.", "note": "This is one small glass. Its step scatters from glass to glass by 0.6 to 1.2 V, depending on the layer, so only the mean of many is a prediction. A state's shares are as the DFT code divides it among the atoms, and another division would give other shares.", "zero_of_the_shifts": "The blank only adds HfO₂ to HfO₂, which should shift nothing, yet its vacuum step lies 0.26 ± 0.05 V from that of the stack with no layer, for an unknown cause. So the zero of these shifts is unsure by about that much, and those from the blank were mostly more negative than the measured ones.", "threshold_shift_of_all_cells_V": {"mean": -0.831, "standard_error": 0.078, "cells": 123, "mean_from_the_stack_with_no_layer": -0.569}, "r2SCAN": {"vacuum_step_hafnia_less_silica_eV": 0.735, "slab_gap_eV": 2.67, "highest_filled_state_shares": {"Si": 0.01, "O": 0.56, "Hf": 0.02, "Ag": 0.42, "Mg": 0.0}, "lowest_empty_state_shares": {"Si": 0.07, "O": 0.48, "Hf": 0.02, "Ag": 0.42, "Mg": 0.01}, "threshold_shift_V": -1.131, "largest_force_left_eV_per_angstrom": 0.056, "dopants": {"Ag": {"effective_coordination_number": 3.32, "oxygen_bond_angstrom": 2.387, "share_of_its_oxygens_on_Si": 0.79, "share_of_its_oxygens_on_Hf": 0.32}, "Mg": {"effective_coordination_number": 4.22, "oxygen_bond_angstrom": 1.996, "share_of_its_oxygens_on_Si": 0.33, "share_of_its_oxygens_on_Hf": 0.89}}, "Si_O_Si_bridges": 43, "oxygens_on_one_Si": 10, "O_O_bonds": 0}, "structure_from_the_learned_potentials": {"cell_angstrom": [10.5, 10.5, 29.0], "elements": "Si O O Si Si Si Si O O Si Si O Si O O O O O O Si O O Si O O O O Si O Si O Si O O O O O O Si O O O Si O Si O Si Si O Si O Si Si O O Si O O O O O O O Si O Si O O O O O O O O O O Hf O O O O O O Hf Hf O Hf Hf Hf Hf O Hf O O Hf Hf Hf O O O O O O Hf Hf O O O O O O O Hf O O Hf O O O O O Hf O Hf O O O O O O O Hf O Hf O Hf Hf O O O Hf O Hf Hf Ag O Ag O O Ag Mg O Ag O Ag Ag Mg", "tags": "1110011111001010100011011001101010001010101110000111001010011011011101011112112112111111121112112111212211211121221112212111221212211211211122111111111111111", "positions_angstrom": [[9.58, 0.172, 11.137], [2.946, 5.652, 9.573], [1.132, 5.804, 11.436], [3.596, 3.694, 6.436], [5.059, 10.08, 8.256], [7.999, 1.708, 14.543], [3.433, 4.552, 14.276], [2.284, 7.971, 10.305], [1.644, 1.318, 14.021], [1.632, 6.499, 10.038], [6.963, 6.134, 8.023], [6.933, 4.547, 8.314], [0.377, 2.002, 13.264], [4.485, 0.013, 5.045], [5.51, 4.999, 10.92], [4.47, 0.942, 7.56], [3.386, 9.57, 12.073], [0.477, 1.61, 7.703], [4.698, 9.013, 7.108], [1.615, 8.083, 6.895], [4.202, 3.995, 12.973], [0.313, 6.498, 9.088], [4.222, 6.594, 6.389], [9.292, 4.585, 9.159], [7.273, 2.476, 13.295], [10.227, 4.294, 7.045], [6.672, 10.283, 8.422], [3.701, 8.665, 10.786], [5.61, 2.289, 11.434], [5.058, 1.201, 6.042], [7.624, 0.137, 14.499], [3.952, 9.093, 5.644], [9.938, 0.074, 9.535], [4.401, 7.62, 5.108], [2.312, 8.982, 5.685], [0.42, 6.954, 6.822], [4.28, 5.467, 15.294], [8.428, 6.353, 7.321], [2.985, 4.089, 9.204], [5.656, 6.439, 7.131], [9.782, 9.25, 11.808], [4.059, 3.789, 7.983], [7.234, 2.16, 11.698], [3.476, 3.28, 10.546], [8.029, 3.612, 9.073], [4.502, 2.638, 5.592], [7.608, 0.792, 7.523], [0.862, 3.185, 7.52], [8.03, 2.126, 8.395], [6.096, 6.545, 10.913], [0.126, 1.234, 11.845], [0.912, 5.081, 12.855], [9.959, 5.845, 7.561], [2.048, 3.235, 6.42], [9.569, 1.961, 14.181], [10.395, 0.1, 7.956], [6.802, 6.918, 9.447], [1.39, 3.783, 8.946], [3.802, 5.15, 5.787], [4.322, 9.661, 9.622], [8.038, 0.793, 11.348], [8.996, 0.065, 7.094], [2.874, 3.297, 15.167], [4.763, 3.694, 11.495], [0.916, 9.347, 7.695], [2.723, 1.603, 15.278], [7.795, 3.302, 10.697], [4.824, 7.531, 11.109], [6.688, 1.162, 6.207], [10.164, 5.718, 13.63], [2.917, 7.122, 7.303], [7.267, 6.721, 11.973], [3.888, 2.226, 19.996], [8.751, 0.651, 19.111], [3.128, 9.405, 17.744], [6.777, 0.294, 23.955], [0.367, 6.794, 15.38], [6.573, 8.128, 15.503], [8.707, 6.07, 22.315], [10.251, 5.855, 19.135], [3.983, 4.883, 19.181], [9.971, 4.03, 21.573], [5.697, 4.44, 17.129], [8.335, 9.154, 15.699], [4.361, 8.374, 19.055], [9.27, 7.903, 14.478], [3.326, 0.966, 18.465], [6.002, 5.246, 19.119], [0.223, 2.379, 20.451], [5.305, 5.87, 22.824], [7.383, 6.199, 17.95], [5.595, 2.392, 21.068], [0.43, 8.996, 18.965], [3.617, 9.462, 22.783], [7.039, 10.189, 19.153], [10.396, 5.929, 21.095], [7.644, 7.648, 21.608], [7.849, 8.952, 17.723], [0.09, 2.896, 16.528], [4.13, 0.917, 14.998], [6.689, 4.872, 23.798], [6.39, 3.299, 19.347], [0.409, 7.571, 22.078], [5.537, 9.913, 22.764], [9.08, 7.233, 18.192], [6.262, 8.484, 19.958], [7.451, 2.737, 21.865], [6.336, 6.029, 21.002], [4.789, 6.812, 17.814], [1.813, 5.463, 16.76], [2.029, 2.533, 21.699], [9.6, 3.075, 18.901], [2.781, 0.605, 21.527], [6.103, 7.941, 22.935], [1.622, 8.395, 15.441], [6.187, 6.198, 16.081], [10.07, 8.139, 16.73], [6.422, 0.326, 21.147], [4.663, 4.157, 21.801], [5.612, 0.599, 18.145], [3.55, 6.602, 23.326], [2.897, 4.077, 20.726], [1.545, 3.713, 19.25], [1.093, 9.526, 17.09], [8.586, 9.328, 22.226], [9.93, 0.862, 21.67], [2.047, 0.936, 16.632], [8.942, 2.457, 23.904], [2.162, 5.49, 13.827], [1.878, 5.696, 21.292], [4.497, 1.348, 22.351], [0.312, 4.424, 17.732], [9.861, 0.083, 16.449], [8.219, 0.986, 22.785], [9.687, 5.755, 16.651], [10.293, 9.398, 20.885], [8.343, 4.113, 23.0], [1.516, 0.967, 19.599], [3.475, 7.452, 20.439], [9.024, 7.76, 20.176], [2.5, 7.729, 22.082], [1.496, 9.66, 21.831], [9.259, 1.75, 17.371], [3.621, 4.604, 17.223], [9.023, 5.404, 11.189], [7.244, 5.415, 14.771], [2.941, 1.151, 11.483], [3.882, 2.634, 17.42], [3.841, 10.166, 20.068], [4.738, 9.354, 15.873], [5.917, 2.505, 17.449], [0.822, 3.483, 12.76], [5.199, 10.388, 13.303], [7.666, 2.174, 16.112], [9.172, 7.92, 10.132], [1.097, 9.103, 13.246], [8.238, 6.504, 13.617]]}, "structure_after_r2SCAN": {"cell_angstrom": [10.5, 10.5, 29.0], "elements": "Si O O Si Si Si Si O O Si Si O Si O O O O O O Si O O Si O O O O Si O Si O Si O O O O O O Si O O O Si O Si O Si Si O Si O Si Si O O Si O O O O O O O Si O Si O O O O O O O O O O Hf O O O O O O Hf Hf O Hf Hf Hf Hf O Hf O O Hf Hf Hf O O O O O O Hf Hf O O O O O O O Hf O O Hf O O O O O Hf O Hf O O O O O O O Hf O Hf O Hf Hf O O O Hf O Hf Hf Ag O Ag O O Ag Mg O Ag O Ag Ag Mg", "tags": "1110011111001010100011011001101010001010101110000111001010011011011101011112112112111111121112112111212211211121221112212111221212211211211122111111111111111", "positions_angstrom": [[9.61, 0.226, 11.129], [2.946, 5.668, 9.551], [1.12, 5.871, 11.401], [3.596, 3.694, 6.436], [5.059, 10.08, 8.256], [8.05, 1.836, 14.498], [3.503, 4.646, 14.22], [2.321, 8.003, 10.292], [1.7, 1.415, 13.927], [1.65, 6.543, 10.016], [6.963, 6.134, 8.023], [6.933, 4.547, 8.314], [0.42, 2.096, 13.194], [4.485, 0.013, 5.045], [5.558, 5.03, 10.873], [4.47, 0.942, 7.56], [3.44, 9.587, 12.092], [0.477, 1.61, 7.703], [4.698, 9.013, 7.108], [1.615, 8.083, 6.895], [4.294, 4.044, 12.948], [0.328, 6.542, 9.077], [4.222, 6.594, 6.389], [9.297, 4.639, 9.12], [7.312, 2.591, 13.251], [10.227, 4.294, 7.045], [6.672, 10.283, 8.422], [3.733, 8.686, 10.8], [5.661, 2.331, 11.371], [5.058, 1.201, 6.042], [7.666, 0.268, 14.451], [3.952, 9.093, 5.644], [9.944, 0.085, 9.526], [4.401, 7.62, 5.108], [2.312, 8.982, 5.685], [0.42, 6.954, 6.822], [4.338, 5.582, 15.222], [8.428, 6.353, 7.321], [2.986, 4.102, 9.207], [5.656, 6.439, 7.131], [9.831, 9.313, 11.811], [4.059, 3.789, 7.983], [7.274, 2.209, 11.674], [3.5, 3.318, 10.548], [8.053, 3.629, 9.053], [4.502, 2.638, 5.592], [7.608, 0.792, 7.523], [0.862, 3.185, 7.52], [8.03, 2.126, 8.395], [6.133, 6.577, 10.9], [0.156, 1.317, 11.782], [0.955, 5.173, 12.836], [9.959, 5.845, 7.561], [2.048, 3.235, 6.42], [9.617, 2.064, 14.113], [10.395, 0.1, 7.956], [6.808, 6.942, 9.426], [1.39, 3.783, 8.946], [3.802, 5.15, 5.787], [4.334, 9.671, 9.622], [8.068, 0.832, 11.342], [8.996, 0.065, 7.094], [2.886, 3.409, 15.082], [4.812, 3.732, 11.463], [0.916, 9.347, 7.695], [2.782, 1.728, 15.187], [7.872, 3.335, 10.677], [4.859, 7.552, 11.116], [6.688, 1.162, 6.207], [10.226, 5.813, 13.631], [2.917, 7.122, 7.303], [7.326, 6.755, 11.941], [3.954, 2.393, 19.932], [8.846, 0.788, 19.054], [3.21, 9.579, 17.674], [6.849, 0.478, 23.882], [0.454, 6.907, 15.365], [6.661, 8.265, 15.412], [8.779, 6.255, 22.242], [10.287, 6.011, 19.079], [4.063, 5.06, 19.13], [10.043, 4.214, 21.501], [5.74, 4.612, 17.082], [8.422, 9.293, 15.637], [4.437, 8.542, 19.0], [9.353, 8.038, 14.426], [3.377, 1.152, 18.4], [6.07, 5.414, 19.068], [0.288, 2.563, 20.404], [5.377, 6.055, 22.752], [7.424, 6.381, 17.878], [5.661, 2.589, 21.013], [0.543, 9.152, 18.911], [3.69, 9.646, 22.71], [7.114, 10.369, 19.091], [10.468, 6.114, 21.035], [7.716, 7.833, 21.536], [7.919, 9.127, 17.648], [0.157, 3.04, 16.468], [4.194, 1.07, 14.878], [6.761, 5.056, 23.726], [6.467, 3.473, 19.282], [0.481, 7.756, 22.006], [5.609, 10.097, 22.692], [9.124, 7.388, 18.132], [6.332, 8.66, 19.876], [7.523, 2.921, 21.793], [6.423, 6.206, 20.927], [4.83, 6.979, 17.741], [1.847, 5.616, 16.663], [2.101, 2.718, 21.627], [9.665, 3.232, 18.833], [2.853, 0.79, 21.455], [6.175, 8.125, 22.862], [1.708, 8.511, 15.398], [6.233, 6.343, 16.015], [10.157, 8.28, 16.686], [6.495, 0.51, 21.075], [4.735, 4.342, 21.729], [5.708, 0.777, 18.061], [3.623, 6.786, 23.254], [2.963, 4.265, 20.665], [1.63, 3.913, 19.163], [1.176, 9.664, 17.035], [8.658, 9.512, 22.154], [10.002, 1.046, 21.597], [2.118, 1.074, 16.543], [9.014, 2.642, 23.832], [2.256, 5.584, 13.723], [1.95, 5.881, 21.22], [4.57, 1.532, 22.279], [0.351, 4.578, 17.678], [9.948, 0.229, 16.375], [8.291, 1.171, 22.713], [9.724, 5.903, 16.601], [10.363, 9.581, 20.822], [8.416, 4.298, 22.927], [1.582, 1.169, 19.508], [3.622, 7.603, 20.409], [9.092, 7.95, 20.101], [2.573, 7.914, 22.01], [1.568, 9.845, 21.758], [9.345, 1.889, 17.308], [3.669, 4.782, 17.192], [9.066, 5.408, 11.188], [7.301, 5.522, 14.739], [2.984, 1.189, 11.584], [3.935, 2.808, 17.343], [3.91, 10.34, 19.989], [4.858, 9.55, 15.925], [5.973, 2.685, 17.394], [0.841, 3.579, 12.689], [5.29, 10.392, 13.305], [7.746, 2.313, 16.058], [9.216, 7.933, 10.198], [1.141, 9.178, 13.239], [8.294, 6.641, 13.617]]}, "run_times": ["melt and quench of 2 cells with the learned potential PET-MAD, 64 runs (157 atoms): 2,581 to 6,597 s each on 4 vCPUs (AMD EPYC, Intel Xeon).", "r²SCAN relaxation, 125 runs (157 atoms): 120 to 1,118 s each on 16 vCPUs (AMD EPYC, Intel Xeon).", "HSE06 single point, 4 runs (157 atoms): 373 to 488 s each on 16 vCPUs (AMD EPYC)."]}